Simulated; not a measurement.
{"fragment": "Al(CH3)2Br", "formula": "AlC2H6Br", "face": "Al₃Ti(110)", "about": "Part of a network of reactions for the thermal atomic layer deposition of Al3Ti on itself. The slab was cut from the crystal at rev-vdW-DF2's lattice (a = 3.833, c = 8.610 Å), and is 8.1 Å thick, with its lowest 57% of atoms held and Al outermost. In rev-vdW-DF2 it had the lowest surface energy of 23 endings of 9 low-index faces that aren't polar, each in its smallest cell, at chemical potentials midway between those of the film's equilibria with its two neighbouring solids. In rev-vdW-DF2's tests of this slab with Cl, CO and an adatom, a finer k-mesh than the energies' moved an energy of adsorption by up to 0.03 eV (1.9%), a wider cell (where the site was the same) by 0.007 eV (0.5%), and more held layers by 0.07 eV (4.5%), where the percentages are of those energies' mean size.", "method": "Plane-wave PAW DFT. rev-vdW-DF2 made the structures and vibrations, from starts that learned potentials proposed, and r²SCAN+rVV10, optB88-vdW and RPBE are single points on those structures. optB88-vdW is close kin to rev-vdW-DF2, so their agreement shows little, and RPBE has no dispersion, so it binds large fragments too weakly. A star marks what is adsorbed. Each fragment is alone in its cell on a clean face, where a film that grows is crowded and rough. Energies are electronic, with no zero-point energy unless they say so. The slab is Al66Ti18, with its lowest 48 atoms held, in a cell of 1.40 nm² by 25 Å, with a dipole correction. Its k-mesh is 2×2 shifted for structures and 3×3 shifted for energies, which are extrapolated from a Gaussian smearing of 0.2 eV. Each energy had a search for lower electronic states. rev-vdW-DF2's also tested for a magnet, and the other methods have spin only where it found one. Free molecules and solids were relaxed in rev-vdW-DF2 too, in cells and meshes of their own, and each method has one cutoff for them and the slab. Atoms count as bonded within 1.22 times the sum of their covalent radii plus 0.1 Å, and hollows of different stacking aren't told apart. Wavenumbers are with the slab held still, so by the reduced mass the stretch of a bond to one of its atoms is too low, by up to about half where that atom is much the lighter.", "search": "The learned potential PET-MAD relaxed 112 starts, which were made by docking it at random sites. It then tried 64 changes to the lowest. Another learned potential relaxed 144 more starts. DFT relaxed 5 of the proposed structures.", "known_errors": ["Against 9 binding energies of H, O and small molecules on Ru, Rh and Ir, derived from measurements, the mean absolute error was 0.33 eV (29% of the mean size) in rev-vdW-DF2, 0.49 (43%) in r²SCAN+rVV10, 0.33 (29%) in optB88-vdW and 0.29 (25%) in RPBE. In rev-vdW-DF2, all of them were too strong. RPBE's error is mostly that of NH₃ and two alkanes, which it binds too weakly or not at all. In rev-vdW-DF2, 7 differences between them of over 0.2 eV (0.61 on average) were 25% off, and 100% had the right sign. So rev-vdW-DF2 missed our pass mark (0.2 eV and 25%, with differences under 50% off and 85% right in sign). Trends between faces are barely tested. No measured case had a halogen, a precursor or a large ligand, or was on Mo or a compound.", "In all 26 whole reactions that were checked against tabulated enthalpies (of metal halides, carbonyls and RuO₄), all four methods put the way from the gaseous precursor to the film too far uphill, by a mean 1.6 to 1.9 eV a molecule (47% to 57% of the mean size). Their spread doesn't show this error, and how it's shared among the steps is unknown.", "A random 75 early fragments were searched again, about three times as hard and from another seed. In rev-vdW-DF2 that found a state over 0.1 eV lower (3% of a mean formation energy) in 6 of them, by at most 0.8 eV. The larger ones among them had had about 50 to 65 starts on PET-MAD, where later ones have 112."], "first_starts_that_became_something_else_on_PET-MAD": {"Al(CH3)Br* + CH3*": 6, "Al(CH3)2* + Br*": 2}, "adsorption_energy_eV": {"reaction": "Al(CH3)2Br(g) → Al(CH3)2Br*", "rev-vdW-DF2": -1.17, "r²SCAN+rVV10": -1.22, "optB88-vdW": -1.15, "RPBE": -0.28, "range": "0.94 eV, 98% of their mean size (0.07 eV without RPBE)", "signs": "agree"}, "formation_energy_eV": {"reaction": "Al(solid) + HBr(g) + 2 CH4(g) → Al(CH3)2Br* + 1.5 H2(g)", "rev-vdW-DF2": -1.02, "r²SCAN+rVV10": -1.0, "optB88-vdW": -1.21, "RPBE": -0.04, "range": "1.17 eV, 143% of their mean size (0.21 eV without RPBE)", "signs": "agree"}, "desorption": {"about": "Whole, by detailed balance with an ideal gas, assuming that every collision sticks with no barrier, on 15 sites a nm². It may react sooner. The adsorbate's atoms vibrate harmonically on a rigid slab, with imaginary modes and those under 50 cm⁻¹ raised to that, which understates the entropy of what is loosely bound.", "°C": [200, 300, 400], "rev-vdW-DF2_zero_point_change_on_adsorbing_eV": -0.0, "free_energy_of_adsorption_at_10_Pa_eV": {"rev-vdW-DF2": [0.16, 0.43, 0.69], "r²SCAN+rVV10": [0.11, 0.38, 0.64], "optB88-vdW": [0.18, 0.44, 0.71]}, "log10_rate_constant_per_s": {"rev-vdW-DF2": [5.5, 7.5, 8.9], "r²SCAN+rVV10": [5.0, 7.1, 8.6], "optB88-vdW": [5.7, 7.7, 9.1], "range": [0.7, 0.6, 0.5]}, "unbound_at_this_structure_or_too_weakly_bound_for_a_rate_in": ["RPBE"]}, "in_rev-vdW-DF2": {"bonded": "Al to 4 Al and 1 Ti; Br to 2 Al", "bonds_to_the_slab_Å": {"Al1–Ti(s)": [2.92], "Al1–Al(s)": [2.99, 2.99, 3.09, 3.1], "Br2–Al(s)": [2.68, 2.7]}, "own_bonds_Å": {"Al1–Br2": 2.86, "Al1–C3": 2.0, "Al1–C7": 2.0}, "bader_charge_e": -0.74, "bader_charges_e": {"Al1": 1.55, "Br2": -0.79, "C3": -0.71, "C7": -0.71}, "work_function_eV": {"clean": 4.3, "with_it": 4.56}, "d_band_centre_of_the_bonded_atoms_when_clean_eV": 1.23, "largest_move_of_a_slab_atom_Å": 0.07, "wavenumbers_cm-1": "28 42 63 97 107 122 126 132 157 164 176 198 534 561 574 618 627 705 1158 1166 1384 1387 1393 1396 2903 2905 2969 2970 2987 2989", "structure_Å": "Al1 0.00 0.00 1.66; Br2 0.01 -2.79 2.31; C3 -1.63 0.37 2.75; H4 -1.72 1.44 3.00; H5 -2.59 0.04 2.31; H6 -1.50 -0.17 3.71; C7 1.63 0.37 2.75; H8 1.50 -0.16 3.71; H9 2.59 0.04 2.31; H10 1.73 1.44 2.99; Ti(s) 0.00 -0.12 -1.26; Al(s) 1.37 2.05 -0.03; Al(s) -1.38 -2.26 0.06; Al(s) -1.38 2.05 -0.03; Al(s) 1.37 -2.26 0.06"}, "doubts": ["Some of these results are doubtful; see the notes after them."], "notes_on_the_results": {"doubts": ["In DFT 4 of its 5 starts didn't stay whole, and the lowest of those became Al(CH3)Br* + CH3*, so this minimum may be a high and short-lived one, whose energy is no guide to how strongly the face binds it."]}, "run_times": ["a search for a fragment's poses with the learned potential PET-MAD (94 atoms): 962 s on 16 vCPUs (Intel Xeon).", "relaxations with a learned potential, and not DFT (94 atoms): 33 s on one shared H100.", "rev-vdW-DF2 relaxation of a slab, 6 runs (84 to 94 atoms): 22 to 333 s each on 16 vCPUs (AMD EPYC, Intel Xeon).", "rev-vdW-DF2 single point on a slab, with a search for lower electronic states, 3 runs (84 to 94 atoms): 16 to 228 s each on 16 vCPUs (AMD EPYC).", "r²SCAN+rVV10 single point on a slab, with a search for lower electronic states, 2 runs (84 to 94 atoms): 87 to 254 s each on 16 vCPUs (AMD EPYC, Intel Xeon).", "optB88-vdW single point on a slab, with a search for lower electronic states, 2 runs (84 to 94 atoms): 23 to 34 s each on 16 vCPUs (AMD EPYC).", "RPBE single point on a slab, with a search for lower electronic states, 2 runs (84 to 94 atoms): 21 to 27 s each on 16 vCPUs (AMD EPYC).", "rev-vdW-DF2 force constants of an adsorbate by finite differences in the DFT code, 2 runs (94 atoms): 664 to 774 s each on 16 vCPUs (AMD EPYC, Intel Xeon)."]}